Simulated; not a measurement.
{"formula": "RuO2", "space_group": "P4_2/mnm", "property": "the optical frequencies, with the atoms that move in each", "method": {"name": "lattice dynamics at Γ, starting from the crystal as relaxed in PBE+D3", "program": "our DFT code", "run_in": "PBE+D3", "as_run": ["Our DFT code calculated the vibrations at Γ by perturbation theory in PBE+D3, for the relaxed crystal."], "in_general": "The harmonic frequencies at the zone centre of the primitive cell are calculated in the ground state's own method and magnetic order, for a metal or an insulator. They leave out the longitudinal shift, anharmonicity and the rest of the zone, so they can't show that a crystal is stable. Against 15 or more crystals' measurements, r²SCAN's and HSE06's highest frequency was typically 2 or 3% off, more if soft. Our DFT code gives the force constants, or VASP the forces on displaced atoms, from which our own scripts take them. The scripts impose the crystal's symmetry and the acoustic sum rule, and find the modes."}, "notes": ["Our DFT code calculated the vibrations at Γ by perturbation theory in PBE+D3, for the relaxed crystal."], "values": {"lowest_optical_vibration_at_Γ_in_cm⁻¹": 175, "highest_vibration_at_Γ_without_the_longitudinal_shift_in_cm⁻¹": 698}, "structure": {"cell": {"a": 4.497, "c": 3.113}, "sites": [["Ru", "2a", 0, 0, 0], ["O", "4f", 0.3057, 0.3057, 0]], "relaxed_in": "PBE+D3", "starting_structure": "a measured one from the Crystallography Open Database"}, "notes_on_the_results": {"notes": ["Optical vibrations at Γ in cm⁻¹, each with the element that has the largest share of its kinetic energy: 175 (100% O), 185 (93% Ru), 280 (×2, 97% Ru), 415 (100% O), 423 (×2, 83% O), 495 (×2, 100% O), 544 (76% O), 581 (93% O), 608 (100% O), 626 (×2, 90% O), 698 (100% O).", "Each element's frequency in cm⁻¹, if one of its atoms moved in every primitive cell, all in step, with the other atoms held, as a root mean square over sites and directions: Ru 264 and O 508. That leaves out the forces between an atom and its own copies, the nearest 3.1 Å away, so an atom that moved alone could be far faster. The root mean square of all the frequencies at Γ, with the three acoustic ones as zero, is 442 cm⁻¹."]}, "run_times": {"this_calculation": ["Our DFT code, PBE+D3 DFPT Γ-point phonons with their ground state (6 atoms, 1,408 k-points): 43 s on 16 vCPUs (AMD EPYC)."]}}